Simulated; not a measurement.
{"formula": "LaIn3S6", "space_group": "P2_1/m", "property": "band gap", "method": {"name": "HSE06, without phonons or spin–orbit coupling, but for the values that name the coupling", "program": "dft", "known_error": "In our tests on 150 semiconductors to which it gave 1 to 4 eV, HSE06 missed the measured gap by 0.3 eV on average, and was up to about 1 eV too narrow in ionic ones."}, "notes": ["HSE06's band edges were sought on its k-mesh, at points where the ground state's bands lie at or near their edges, and where its own levels pointed to a narrower gap. So a place that symmetry doesn't fix is usually taken from those bands, and is only rough.", "Coordinates of k are in the reciprocal axes of the conventional cell."], "values": {"band_gap_eV": 1.92, "gap_type": "indirect", "valence_top_at": "near k = (0.5, 0.15, 0)", "conduction_bottom_at": "Γ", "least_direct_gap_eV": 1.97, "least_direct_gap_at": "Γ", "band_gap_with_spin_orbit_eV": 1.92}, "structure": {"cell": {"a": 11.044, "b": 3.921, "c": 11.359, "beta": 113.07}, "sites": [["La", "2e", 0.2094, 0.25, 0.0591], ["In", "2e", 0.3331, 0.25, 0.4487], ["In", "2e", 0.6015, 0.25, 0.1705], ["In", "2e", 0.9814, 0.25, 0.7028], ["S", "2e", 0.1028, 0.25, 0.4513], ["S", "2e", 0.2389, 0.25, 0.7923], ["S", "2e", 0.5585, 0.25, 0.3928], ["S", "2e", 0.5801, 0.25, 0.9246], ["S", "2e", 0.7555, 0.25, 0.7307], ["S", "2e", 0.9634, 0.25, 0.1074]], "relaxed_in": "r²SCAN", "starting_structure": "a calculated one from the Alexandria database"}, "ground_state": {"method": "r²SCAN", "program": "dft", "energy_above_hull_meV_per_atom": 31, "band_gap_eV": 1.5, "magnetic_order": "none"}, "notes_on_the_results": {"notes": ["Spin–orbit coupling doesn't change the gap in r²SCAN on this structure, and so is taken not to change HSE06's."]}, "run_times": {"this_property": ["HSE06 single point with band energies (20 atoms, 48 k-points, bands at 7 k-points): 54 s on 32 vCPUs (AMD EPYC).", "r²SCAN+SOC single point with band energies (20 atoms, 24 k-points, with a search for the band edges over many further k-points): 60 s on 16 vCPUs (AMD EPYC).", "Together these used 45 vCPU-minutes.", "Of these, the runs added for a study of the band edges with spin–orbit coupling (methods run: r²SCAN+SOC) used 16 vCPU-minutes.", "A calculation may also rest on runs that weren't added for it."]}}